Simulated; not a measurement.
{"formula": "Pt5AlP", "space_group": "P4/mmm", "property": "orbital make-up of the electronic states", "method": {"name": "r²SCAN, with Löwdin's projections of the states", "program": "our DFT code", "known_error": "In our tests on 61 crystals, our DFT code and VASP agreed within 0.05 eV on a centre and 1 point on a share nine times in ten, but another choice of orbitals often changes a share by 10 to 60% of itself, and typically moves a centre by 0.1 eV, or by 0.3 for an early metal's d and 0.7 for a metal's p."}, "notes": ["Our DFT code projects the states on free atoms' orbitals, made orthogonal by Löwdin's method, and our own script averages over energy, so counts and shares are approximate.", "A shell's centre is the mean energy of the middle 80% of its filled states, over all its element's atoms, and its marks are the means around their 10% and 90% points. Its count includes its share of the bonds, so a formally empty shell has one too.", "Energies are from the Fermi level, and states are counted down to −12 eV, or −17 for Al 3p and P 3p. A shell may have gaps between its marks, so its centre is a mean and needn't be a level. Weight in a distant band can pull a mark far out, and the centre too.", "Densities of states are of both spins, and are converged to about 5%, except beside narrow peaks and in dips. Those at the Fermi level are averaged over about 0.1 eV, so beside a steep edge they take in its tail.", "The rest of the states lies in shells that aren't named, such as most elements' outer s, or in no orbital, as between the atoms. Most metals' empty p shells aren't projected on, so their neighbours' counts and shares take in part of that weight.", "These states are calculated without spin–orbit coupling, which would split Pt 5d."], "structure": {"cell": {"a": 3.915, "c": 6.829}, "sites": [["Pt", "1a", 0, 0, 0], ["Pt", "4i", 0, 0.5, 0.2873], ["Al", "1c", 0.5, 0.5, 0], ["P", "1b", 0, 0, 0.5]], "relaxed_in": "r²SCAN", "starting_structure": "a calculated one from the Materials Project"}, "values": {"filled_shells": {"Pt 5d": {"electrons_per_atom": 8.9, "centre_eV": -3.97, "lower_mark_eV": -6.7, "upper_mark_eV": -1.6}, "Al 3p": {"electrons_per_atom": 2.1, "centre_eV": -5.28, "lower_mark_eV": -8.3, "upper_mark_eV": -2.0}, "P 3p": {"electrons_per_atom": 3.5, "centre_eV": -6.5, "lower_mark_eV": -8.7, "upper_mark_eV": -1.9}}, "states_at_the_fermi_level_per_eV_per_atom": 0.12, "mean_states_per_eV_per_atom_in_ranges_from_the_fermi_level": {"−1.5 to 0 eV": 0.45, "−0.3 to 0 eV": 0.13, "0 to 0.3 eV": 0.15, "0 to 1.5 eV": 0.37}, "shares_at_the_fermi_level_percent": {"Pt 5d": 68, "Al 3p": 10, "P 3p": 8, "the rest": 14}, "states_at_the_fermi_level_per_eV_per_atom_of_its_element": {"Pt 5d": 0.12, "Al 3p": 0.085, "P 3p": 0.067}}, "ground_state": {"method": "r²SCAN", "program": "our DFT code", "energy_above_hull_meV_per_atom": 0, "magnetic_order": "none"}, "notes_on_the_results": {"notes": ["Within 1.5 eV of the Fermi level the density of states, per eV and atom and averaged over about 0.1 eV, is highest (0.77) at −1.00 eV. Within 1.5 eV of the Fermi level it is lowest (0.11) at +0.05 eV."]}, "run_times": {"this_property": ["Our DFT code, r²SCAN single point with density of states (7 atoms, 405 k-points, 2,890-point k-mesh for the density of states): 42 s on 4 vCPUs (AMD EPYC)."]}}